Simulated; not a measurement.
{"material": "YIr₂ on diamond(111)", "family": "contacts to diamond", "design": {"semiconductor": "diamond", "face": "(111)", "contact": "YIr2", "termination": null}, "name": "YIr₂ on diamond(111)", "semiconductor": "diamond", "semiconductor_face": "(111)", "contact": "YIr2", "contact_structure": "relaxed from COD 2310885", "contact_space_group": "Fd-3m", "spin": "none, so any magnetic order is left out", "terminating_element": null, "segregated_element": null, "method": "Periodic cells of alternating semiconductor and contact, each with two interfaces and its own orientation of the contact, which takes the strain. The learned potential PET-MAD chose each cell's endings and arrangement. Our DFT code then relaxed all but the semiconductor's middle in r²SCAN (PAW, 480 eV). A barrier joins r²SCAN's Fermi level to the bulk's HSE06 band edges through the electrostatic potential in that middle, with spin–orbit coupling in the valence edge. It and the interface energy are means of the cell's two interfaces. The interface energy is against the bulk semiconductor and the strained contact, whose strain energy is the learned potential's, at the chemical potentials given, which are in the middle of any range that is left free, and against the pure element for any added atoms. That with no reservoir has each cell at the potentials that favour it least, of those that the two crystals allow. A relaxation has settled once its forces are under 0.12 eV/Å and the next step promises under 0.03 eV, or once they are under 0.35 eV/Å and two steps have gained under 0.03 eV.", "check_against_measurements": {"summary": "This method failed its comparison with measurements on such contacts. Against published hole barriers of 38 contacts on bare or terminated diamond, it was 0.62 eV off (root mean square), and 0.31 eV too high on average. The difference between two contacts or terminations was 0.66 eV off, which ties with the 0.67 eV of predicting none. Compounds and interface energies are unchecked. That comparison came before terminated faces were made to keep their order, and a rerun of most of those cases was no better. The calculated gap is 5.30 eV, against a measured 5.47 (as quoted by Baumann and Nemanich, Journal of Applied Physics 83, 2072, 1998). So these values are this method's, and aren't known to be a real contact's.", "properties": {}}, "notes": ["every interface is clean and at 0 K; the search lets the outer 3 to 4 Å of each crystal mix, which for a reactive metal can take up most or all of the contact, as that may be only 11 Å thick", "the search is short and can miss the lowest arrangement, and the barriers have no image lowering or band bending", "the k-mesh is shifted to leave out the zone's centre, so states at a band's very edge aren't sampled; a negative barrier means that the Fermi level lies in the band, and its size is rough", "VASP supplied the band edges' small steps from the k-mesh to the true extrema, and the spin–orbit shift"], "electron_barrier_eV": 4.19, "hole_barrier_eV": 1.11, "hse06_band_gap_eV": 5.3, "interface_energy_J_per_m2": 3.75, "interface_energy_with_no_reservoir_J_per_m2": 3.87, "values_are": "means over the cells", "cells_without_a_result": 0, "barrier_standard_error_eV": 0.1, "barrier_standard_error_is": "from the 0.14 eV by which such a contact's cells usually scatter", "chemical_potentials_against_the_elements_eV": {"C": 0.0, "Y": -1.33, "Ir": -0.66}, "cells": [{"contact_face": "(311)", "contact_strains_percent": [-1.3, -5.5], "area_angstrom2": 43.9, "formula": "C163Ir23Y12", "electron_barrier_eV": 4.19, "hole_barrier_eV": 1.11, "interface_energy_J_per_m2": 3.74, "rough_electron_barriers_at_the_semiconductors_upper_and_lower_faces_from_the_field_in_its_middle_eV": [4.35, 4.02], "k_mesh": [6, 4, 1], "largest_force_eV_per_angstrom": 0.285, "relaxation_settled": true, "thickest_mixed_layer_angstrom": 0.0, "contact_atoms": 35, "contact_atoms_over_3.6_angstrom_from_the_semiconductors": 20, "structure_from_the_learned_potential": {"lattice_angstrom": [[-5.035, 0.0, 0.0], [2.518, -8.722, 0.0], [-1.258, 3.432, 35.103]], "species": ["Y", "Ir", "Ir", "Ir", "Y", "Ir", "Y", "Ir", "Ir", "Ir", "Y", "C", "C", "C", "C", "C", "C", "C", "C", "C", "C", "C", "C", "C", "C", "C", "C", "C", "C", "C", "C", "C", "C", "C", "C", "C", "C", "C", "C", "C", "C", "C", "C", "C", "C", "C", "C", "C", "C", "C", "C", "C", "C", "C", "C", "C", "C", "C", "C", "C", "C", "C", "C", "C", "C", "C", "C", "C", "C", "C", "C", "C", "C", "C", "C", "C", "C", "C", "C", "C", "C", "C", "C", "C", "C", "C", "C", "C", "C", "C", "C", "C", "C", "C", "C", "C", "C", "C", "C", "C", "C", "C", "C", "C", "C", "C", "C", "C", "C", "C", "C", "C", "C", "C", "C", "C", "C", "C", "C", "C", "C", "C", "C", "C", "C", "C", "C", "C", "C", "C", "C", "C", "C", "C", "C", "C", "C", "C", "C", "C", "C", "C", "C", "C", "C", "C", "C", "C", "C", "C", "C", "C", "C", "C", "C", "C", "C", "C", "C", "C", "C", "C", "C", "C", "C", "C", "C", "C", "C", "C", "C", "C", "C", "C", "Y", "Ir", "Ir", "Ir", "Y", "Ir", "Y", "Ir", "Ir", "Ir", "Y", "Ir", "Y", "Ir", "Ir", "Ir", "Y", "Ir", "Y", "Ir", "Ir", "Ir", "Y", "Ir"], "cartesian_positions_angstrom": [[-2.522, -7.732, -15.238], [-1.279, -1.761, -14.978], [-0.007, -6.234, -14.967], [-3.77, -1.758, -14.98], [-2.525, -4.521, -14.719], [-0.012, -8.516, -13.362], [-0.007, -3.855, -12.798], [-2.529, -2.394, -12.644], [-1.314, -6.368, -12.644], [1.304, -6.374, -12.645], [-0.014, -0.696, -12.534], [-2.524, -4.528, -12.086], [-1.302, -2.205, -10.594], [-3.743, -2.204, -10.59], [-2.521, -4.409, -10.548], [1.26, -6.534, -10.53], [-1.256, -6.529, -10.529], [-0.003, -8.72, -10.501], [-0.0, -4.367, -10.464], [-2.518, -8.698, -10.418], [-0.006, -1.457, -10.105], [-2.521, -1.456, -10.074], [1.255, -7.995, -10.058], [-1.258, -7.99, -10.058], [-1.258, -3.651, -10.047], [-3.78, -3.65, -10.042], [0.004, -5.807, -10.036], [-2.517, -5.827, -10.013], [0.002, -1.467, -8.491], [-2.517, -1.458, -8.484], [-1.272, -3.632, -8.472], [-2.517, -5.812, -8.473], [-3.77, -3.627, -8.469], [1.254, -7.984, -8.457], [0.004, -5.821, -8.462], [-1.244, -7.99, -8.459], [-3.769, -0.733, -7.98], [-1.265, -0.731, -7.984], [-0.005, -2.909, -7.976], [-2.519, -2.904, -7.959], [-2.511, -7.258, -7.964], [-1.257, -5.09, -7.965], [1.261, -5.085, -7.964], [0.003, -7.269, -7.948], [-3.775, -0.728, -6.427], [-1.251, -0.722, -6.429], [-2.515, -2.905, -6.416], [0.001, -2.906, -6.426], [-2.513, -7.266, -6.42], [-1.251, -5.085, -6.423], [1.264, -5.088, -6.422], [0.008, -7.266, -6.412], [-3.775, -2.179, -5.91], [-1.256, -2.174, -5.915], [0.006, 0.003, -5.91], [0.003, -8.722, -5.914], [-1.252, -6.54, -5.907], [-2.512, -4.362, -5.908], [0.008, -4.36, -5.907], [1.265, -6.54, -5.902], [-3.766, -2.178, -4.368], [-1.253, -2.176, -4.372], [-2.505, -8.721, -4.366], [-2.512, 0.006, -4.372], [-1.25, -6.532, -4.368], [-2.511, -4.36, -4.366], [0.01, -4.359, -4.367], [1.266, -6.54, -4.364], [0.008, -1.454, -3.854], [1.269, -7.996, -3.853], [0.01, -5.812, -3.85], [-2.509, -1.446, -3.854], [-1.251, -7.986, -3.852], [-2.511, -5.815, -3.848], [-3.77, -3.63, -3.849], [-1.25, -3.63, -3.853], [0.0, -1.454, -2.313], [1.259, -7.995, -2.313], [0.0, -5.814, -2.313], [-2.518, -1.454, -2.313], [-1.259, -7.995, -2.313], [-2.518, -5.814, -2.313], [-3.777, -3.634, -2.313], [-1.259, -3.634, -2.313], [-3.777, -0.727, -1.799], [-2.518, -7.268, -1.799], [1.259, -5.088, -1.799], [-1.259, -0.727, -1.799], [0.0, -7.268, -1.799], [-1.259, -5.088, -1.799], [-2.518, -2.907, -1.799], [0.0, -2.907, -1.799], [-3.777, -0.727, -0.257], [-2.518, -7.268, -0.257], [1.259, -5.088, -0.257], [-1.259, -0.727, -0.257], [0.0, -7.268, -0.257], [-1.259, -5.088, -0.257], [-2.518, -2.907, -0.257], [0.0, -2.907, -0.257], [-2.518, 0.0, 0.257], [-1.259, -6.541, 0.257], [-2.518, -4.361, 0.257], [0.0, 0.0, 0.257], [1.259, -6.541, 0.257], [0.0, -4.361, 0.257], [-1.259, -2.18, 0.257], [-3.777, -2.18, 0.257], [-2.518, 0.0, 1.799], [-1.259, -6.541, 1.799], [-2.518, -4.361, 1.799], [0.0, 0.0, 1.799], [1.259, -6.541, 1.799], [0.0, -4.361, 1.799], [-1.259, -2.18, 1.799], [-3.777, -2.18, 1.799], [1.259, -7.995, 2.313], [0.0, -5.814, 2.313], [-1.259, -3.634, 2.313], [-1.259, -7.995, 2.313], [-2.518, -5.814, 2.313], [-3.777, -3.634, 2.313], [0.0, -1.454, 2.313], [-2.518, -1.454, 2.313], [1.26, -7.995, 3.854], [0.001, -5.819, 3.842], [-1.259, -3.631, 3.855], [-1.256, -7.995, 3.852], [-2.52, -5.814, 3.842], [-3.777, -3.63, 3.854], [0.002, -1.45, 3.858], [-2.514, -1.45, 3.858], [-1.257, -5.091, 4.352], [1.256, -5.087, 4.356], [-2.515, -7.269, 4.362], [0.001, -2.9, 4.368], [-2.519, -2.901, 4.363], [-3.774, -0.725, 4.366], [0.002, -7.27, 4.37], [-1.256, -0.73, 4.369], [-1.261, -5.088, 5.881], [1.263, -5.084, 5.887], [-2.516, -7.271, 5.903], [0.003, -7.267, 5.913], [-2.517, -2.894, 5.916], [-0.006, -2.897, 5.923], [-3.771, -0.722, 5.922], [-1.256, -0.732, 5.925], [-0.006, -4.364, 6.384], [-2.51, -4.356, 6.387], [1.265, -6.535, 6.398], [-1.26, -6.536, 6.404], [-2.521, -8.725, 6.432], [-3.778, -2.158, 6.434], [-2.505, -0.002, 6.435], [-1.262, -2.186, 6.453], [0.013, -4.376, 7.922], [-2.528, -4.371, 7.922], [1.257, -6.525, 7.933], [-1.263, -6.549, 7.972], [-2.516, -8.695, 8.02], [0.001, -8.696, 8.021], [-1.254, -2.188, 8.061], [-3.776, -2.176, 8.055], [-3.776, -3.659, 8.368], [0.01, -5.818, 8.427], [-2.533, -5.811, 8.424], [-1.257, -7.981, 8.446], [-1.257, -3.712, 8.497], [1.259, -7.916, 8.515], [-2.482, -1.431, 8.557], [-0.03, -1.429, 8.559], [-1.258, -4.235, 9.958], [1.255, -7.685, 10.073], [-3.779, -2.823, 10.52], [-2.557, -5.733, 10.528], [0.029, -5.734, 10.532], [-1.267, -1.079, 10.714], [-1.263, -8.284, 10.82], [-1.261, -3.6, 11.815], [1.257, -7.642, 12.764], [0.005, -1.645, 13.034], [-1.264, -6.018, 13.012], [-2.533, -1.654, 13.039], [1.255, -4.441, 13.335], [-1.26, -8.358, 14.202], [-1.262, -3.584, 15.147], [-0.004, -6.348, 15.391], [-3.783, -2.011, 15.409], [-2.52, -6.352, 15.393], [-1.263, -0.41, 15.692], [1.257, -4.365, 16.608], [-1.263, -8.303, 17.474], [-2.52, -2.351, 17.773], [1.252, -6.725, 17.771], [-0.005, -2.353, 17.775], [-1.264, -5.132, 18.08], [-1.262, -0.367, 19.03]]}, "structure_relaxed_in_r2scan": {"lattice_angstrom": [[-5.035, 0.0, 0.0], [2.518, -8.722, 0.0], [-1.264, 3.43, 35.13]], "species": ["Y", "Ir", "Ir", "Ir", "Y", "Ir", "Y", "Ir", "Ir", "Ir", "Y", "C", "C", "C", "C", "C", "C", "C", "C", "C", "C", "C", "C", "C", "C", "C", "C", "C", "C", "C", "C", "C", "C", "C", "C", "C", "C", "C", "C", "C", "C", "C", "C", "C", "C", "C", "C", "C", "C", "C", "C", "C", "C", "C", "C", "C", "C", "C", "C", "C", "C", "C", "C", "C", "C", "C", "C", "C", "C", "C", "C", "C", "C", "C", "C", "C", "C", "C", "C", "C", "C", "C", "C", "C", "C", "C", "C", "C", "C", "C", "C", "C", "C", "C", "C", "C", "C", "C", "C", "C", "C", "C", "C", "C", "C", "C", "C", "C", "C", "C", "C", "C", "C", "C", "C", "C", "C", "C", "C", "C", "C", "C", "C", "C", "C", "C", "C", "C", "C", "C", "C", "C", "C", "C", "C", "C", "C", "C", "C", "C", "C", "C", "C", "C", "C", "C", "C", "C", "C", "C", "C", "C", "C", "C", "C", "C", "C", "C", "C", "C", "C", "C", "C", "C", "C", "C", "C", "C", "C", "C", "C", "C", "C", "C", "Y", "Ir", "Ir", "Ir", "Y", "Ir", "Y", "Ir", "Ir", "Ir", "Y", "Ir", "Y", "Ir", "Ir", "Ir", "Y", "Ir", "Y", "Ir", "Ir", "Ir", "Y", "Ir"], "cartesian_positions_angstrom": [[-2.517, -7.714, -15.262], [-1.26, -1.723, -15.0], [-0.002, -6.225, -14.984], [-3.768, -1.712, -15.005], [-2.518, -4.479, -14.701], [0.01, -8.528, -13.341], [0.007, -3.859, -12.77], [-2.506, -2.389, -12.677], [-1.296, -6.357, -12.667], [1.303, -6.372, -12.672], [0.01, -0.683, -12.515], [-2.519, -4.549, -12.079], [-1.293, -2.206, -10.578], [-3.745, -2.206, -10.577], [-2.519, -4.41, -10.542], [1.258, -6.53, -10.529], [-1.258, -6.53, -10.528], [-0.0, -8.722, -10.511], [-0.001, -4.369, -10.477], [-2.52, -8.705, -10.401], [-0.001, -1.468, -10.101], [-2.519, -1.454, -10.076], [1.251, -7.991, -10.073], [-1.253, -7.992, -10.075], [-1.259, -3.65, -10.047], [-3.778, -3.649, -10.047], [-0.0, -5.812, -10.039], [-2.518, -5.83, -10.006], [-0.001, -1.463, -8.487], [-2.519, -1.451, -8.484], [-1.265, -3.63, -8.479], [-2.518, -5.82, -8.466], [-3.77, -3.632, -8.478], [1.246, -7.995, -8.464], [-0.002, -5.816, -8.466], [-1.252, -7.992, -8.465], [-3.775, -0.728, -7.981], [-1.263, -0.731, -7.978], [0.0, -2.909, -7.981], [-2.518, -2.904, -7.97], [-2.522, -7.272, -7.97], [-1.262, -5.086, -7.965], [1.26, -5.089, -7.964], [-0.002, -7.268, -7.963], [-3.78, -0.728, -6.423], [-1.258, -0.729, -6.42], [-2.519, -2.909, -6.423], [0.0, -2.91, -6.428], [-2.519, -7.268, -6.422], [-1.259, -5.088, -6.422], [1.256, -5.087, -6.421], [-0.003, -7.263, -6.418], [-3.778, -2.182, -5.916], [-1.258, -2.184, -5.916], [-0.001, 0.002, -5.914], [-0.002, -8.718, -5.917], [-1.262, -6.542, -5.903], [-2.518, -4.363, -5.91], [-0.002, -4.362, -5.908], [1.258, -6.542, -5.907], [-3.778, -2.179, -4.372], [-1.261, -2.178, -4.372], [-2.521, -8.726, -4.369], [-2.519, -0.006, -4.371], [-1.261, -6.543, -4.362], [-2.519, -4.358, -4.368], [-0.002, -4.358, -4.364], [1.258, -6.541, -4.365], [-0.001, -1.456, -3.855], [1.256, -7.997, -3.856], [-0.001, -5.814, -3.854], [-2.52, -1.457, -3.855], [-1.26, -8.0, -3.857], [-2.52, -5.812, -3.854], [-3.777, -3.631, -3.855], [-1.262, -3.63, -3.855], [0.0, -1.454, -2.313], [1.259, -7.995, -2.313], [0.0, -5.814, -2.313], [-2.518, -1.454, -2.313], [-1.259, -7.995, -2.313], [-2.518, -5.814, -2.313], [-3.777, -3.634, -2.313], [-1.259, -3.634, -2.313], [-3.777, -0.727, -1.799], [-2.518, -7.268, -1.799], [1.259, -5.088, -1.799], [-1.259, -0.727, -1.799], [0.0, -7.268, -1.799], [-1.259, -5.088, -1.799], [-2.518, -2.907, -1.799], [0.0, -2.907, -1.799], [-3.777, -0.727, -0.257], [-2.518, -7.268, -0.257], [1.259, -5.088, -0.257], [-1.259, -0.727, -0.257], [0.0, -7.268, -0.257], [-1.259, -5.088, -0.257], [-2.518, -2.907, -0.257], [0.0, -2.907, -0.257], [-2.518, 0.0, 0.257], [-1.259, -6.541, 0.257], [-2.518, -4.361, 0.257], [0.0, 0.0, 0.257], [1.259, -6.541, 0.257], [0.0, -4.361, 0.257], [-1.259, -2.18, 0.257], [-3.777, -2.18, 0.257], [-2.518, 0.0, 1.799], [-1.259, -6.541, 1.799], [-2.518, -4.361, 1.799], [0.0, 0.0, 1.799], [1.259, -6.541, 1.799], [0.0, -4.361, 1.799], [-1.259, -2.18, 1.799], [-3.777, -2.18, 1.799], [1.259, -7.995, 2.313], [0.0, -5.814, 2.313], [-1.259, -3.634, 2.313], [-1.259, -7.995, 2.313], [-2.518, -5.814, 2.313], [-3.777, -3.634, 2.313], [0.0, -1.454, 2.313], [-2.518, -1.454, 2.313], [1.258, -8.002, 3.856], [-0.0, -5.816, 3.847], [-1.259, -3.631, 3.857], [-1.26, -7.996, 3.856], [-2.517, -5.815, 3.848], [-3.776, -3.634, 3.858], [-0.0, -1.455, 3.862], [-2.519, -1.45, 3.862], [-1.258, -5.088, 4.356], [1.259, -5.091, 4.36], [-2.52, -7.272, 4.363], [0.002, -2.904, 4.373], [-2.518, -2.9, 4.37], [-3.779, -0.726, 4.377], [0.001, -7.272, 4.363], [-1.258, -0.732, 4.378], [-1.26, -5.088, 5.888], [1.261, -5.087, 5.891], [-2.52, -7.271, 5.905], [-0.001, -7.275, 5.905], [-2.516, -2.9, 5.926], [0.0, -2.903, 5.929], [-3.777, -0.719, 5.941], [-1.259, -0.734, 5.938], [-0.003, -4.365, 6.392], [-2.513, -4.362, 6.394], [1.256, -6.542, 6.397], [-1.259, -6.539, 6.399], [-2.527, -8.72, 6.441], [-3.775, -2.167, 6.438], [-2.509, -0.001, 6.443], [-1.258, -2.191, 6.458], [0.009, -4.367, 7.932], [-2.527, -4.369, 7.934], [1.258, -6.524, 7.933], [-1.259, -6.537, 7.963], [-2.519, -8.696, 8.029], [0.003, -8.695, 8.031], [-1.258, -2.183, 8.07], [-3.776, -2.158, 8.055], [-3.776, -3.651, 8.374], [0.006, -5.808, 8.42], [-2.525, -5.81, 8.422], [-1.258, -7.972, 8.439], [-1.259, -3.705, 8.501], [1.261, -7.914, 8.529], [-2.491, -1.423, 8.549], [-0.025, -1.423, 8.546], [-1.255, -4.223, 9.977], [1.26, -7.655, 10.087], [-3.783, -2.772, 10.496], [-2.561, -5.732, 10.548], [0.043, -5.732, 10.542], [-1.263, -1.095, 10.784], [-1.26, -8.269, 10.766], [-1.272, -3.586, 11.818], [1.254, -7.7, 12.734], [0.026, -1.694, 13.076], [-1.263, -6.052, 13.023], [-2.553, -1.691, 13.085], [1.25, -4.453, 13.336], [-1.263, -8.367, 14.267], [-1.262, -3.581, 15.151], [-0.007, -6.335, 15.398], [-3.78, -1.988, 15.471], [-2.529, -6.314, 15.368], [-1.262, -0.396, 15.688], [1.253, -4.365, 16.654], [-1.263, -8.293, 17.479], [-2.517, -2.332, 17.785], [1.257, -6.748, 17.753], [-0.015, -2.338, 17.785], [-1.265, -5.121, 18.081], [-1.261, -0.352, 19.012]]}}, {"contact_face": "(311)", "contact_strains_percent": [-1.3, -5.5], "area_angstrom2": 43.9, "formula": "C147Ir23Y12", "electron_barrier_eV": 4.19, "hole_barrier_eV": 1.1, "interface_energy_J_per_m2": 3.76, "rough_electron_barriers_at_the_semiconductors_upper_and_lower_faces_from_the_field_in_its_middle_eV": [4.27, 4.12], "k_mesh": [6, 4, 1], "largest_force_eV_per_angstrom": 0.343, "relaxation_settled": true, "thickest_mixed_layer_angstrom": 0.0, "contact_atoms": 35, "contact_atoms_over_3.6_angstrom_from_the_semiconductors": 20, "structure_from_the_learned_potential": {"lattice_angstrom": [[-5.035, 0.0, 0.0], [2.518, -8.722, 0.0], [-2.515, 2.146, 33.11]], "species": ["Y", "Ir", "Ir", "Ir", "Y", "Ir", "Ir", "Y", "Y", "Ir", "Ir", "C", "C", "C", "C", "C", "C", "C", "C", "C", "C", "C", "C", "C", "C", "C", "C", "C", "C", "C", "C", "C", "C", "C", "C", "C", "C", "C", "C", "C", "C", "C", "C", "C", "C", "C", "C", "C", "C", "C", "C", "C", "C", "C", "C", "C", "C", "C", "C", "C", "C", "C", "C", "C", "C", "C", "C", "C", "C", "C", "C", "C", "C", "C", "C", "C", "C", "C", "C", "C", "C", "C", "C", "C", "C", "C", "C", "C", "C", "C", "C", "C", "C", "C", "C", "C", "C", "C", "C", "C", "C", "C", "C", "C", "C", "C", "C", "C", "C", "C", "C", "C", "C", "C", "C", "C", "C", "C", "C", "C", "C", "C", "C", "C", "C", "C", "C", "C", "C", "C", "C", "C", "C", "C", "C", "C", "C", "C", "C", "C", "C", "C", "C", "C", "C", "C", "C", "C", "C", "C", "C", "C", "C", "C", "C", "C", "C", "C", "Y", "Ir", "Ir", "Ir", "Y", "Ir", "Y", "Ir", "Ir", "Ir", "Y", "Ir", "Y", "Ir", "Ir", "Ir", "Y", "Ir", "Y", "Ir", "Ir", "Ir", "Y", "Ir"], "cartesian_positions_angstrom": [[-2.543, -7.342, -13.331], [1.229, -4.447, -12.926], [-2.542, -0.192, -13.008], [-1.303, -4.404, -12.798], [-0.025, -1.773, -12.636], [-0.027, -6.529, -11.972], [-1.269, -8.566, -10.693], [-2.55, -2.604, -10.653], [-2.565, -6.027, -10.588], [1.181, -8.596, -10.619], [-0.021, -4.26, -10.364], [-0.011, -1.272, -9.992], [-1.26, -8.011, -8.542], [1.265, -8.011, -8.534], [-1.21, -3.661, -8.5], [-3.818, -3.656, -8.498], [0.003, -5.755, -8.478], [0.001, -1.446, -8.482], [-2.512, -1.447, -8.429], [-2.514, -5.797, -8.358], [0.005, -7.259, -8.11], [-2.511, -2.906, -8.078], [-2.512, -7.274, -8.022], [-3.763, -0.724, -7.977], [0.002, -2.9, -7.964], [-1.266, -0.722, -7.96], [-1.255, -5.082, -7.943], [1.264, -5.08, -7.941], [0.006, -7.258, -6.464], [-2.511, -2.909, -6.432], [-3.773, -0.723, -6.42], [-2.517, -7.279, -6.429], [-1.254, -0.718, -6.415], [0.003, -2.908, -6.408], [-1.244, -5.078, -6.392], [1.252, -5.068, -6.389], [1.257, -6.536, -5.93], [0.001, -8.708, -5.92], [-3.77, -2.184, -5.91], [-1.249, -6.548, -5.926], [-1.258, -2.177, -5.915], [0.006, 0.006, -5.9], [-2.512, -4.353, -5.908], [0.003, -4.359, -5.885], [1.261, -6.55, -4.37], [-0.001, -8.715, -4.367], [-1.261, -2.176, -4.367], [-5.034, -0.001, -4.36], [-2.514, -4.355, -4.359], [-3.771, -2.179, -4.361], [-1.257, -6.545, -4.374], [-0.001, -4.357, -4.358], [0.003, -1.453, -3.854], [1.261, -7.999, -3.849], [0.001, -5.816, -3.856], [-2.517, -1.451, -3.85], [-1.261, -7.992, -3.851], [-2.512, -5.816, -3.853], [-3.777, -3.631, -3.85], [-1.254, -3.626, -3.843], [0.0, -1.454, -2.313], [1.259, -7.995, -2.313], [0.0, -5.814, -2.313], [-2.518, -1.454, -2.313], [-1.259, -7.995, -2.313], [-2.518, -5.814, -2.313], [-3.777, -3.634, -2.313], [-1.259, -3.634, -2.313], [-3.777, -0.727, -1.799], [-2.518, -7.268, -1.799], [1.259, -5.088, -1.799], [-1.259, -0.727, -1.799], [0.0, -7.268, -1.799], [-1.259, -5.088, -1.799], [-2.518, -2.907, -1.799], [0.0, -2.907, -1.799], [-3.777, -0.727, -0.257], [-2.518, -7.268, -0.257], [1.259, -5.088, -0.257], [-1.259, -0.727, -0.257], [0.0, -7.268, -0.257], [-1.259, -5.088, -0.257], [-2.518, -2.907, -0.257], [0.0, -2.907, -0.257], [-2.518, 0.0, 0.257], [-1.259, -6.541, 0.257], [-2.518, -4.361, 0.257], [0.0, 0.0, 0.257], [1.259, -6.541, 0.257], [0.0, -4.361, 0.257], [-1.259, -2.18, 0.257], [-3.777, -2.18, 0.257], [-2.518, 0.0, 1.799], [-1.259, -6.541, 1.799], [-2.518, -4.361, 1.799], [0.0, 0.0, 1.799], [1.259, -6.541, 1.799], [0.0, -4.361, 1.799], [-1.259, -2.18, 1.799], [-3.777, -2.18, 1.799], [1.259, -7.995, 2.313], [0.0, -5.814, 2.313], [-1.259, -3.634, 2.313], [-1.259, -7.995, 2.313], [-2.518, -5.814, 2.313], [-3.777, -3.634, 2.313], [0.0, -1.454, 2.313], [-2.518, -1.454, 2.313], [1.258, -7.995, 3.854], [0.0, -5.825, 3.855], [-1.256, -3.644, 3.841], [-1.255, -8.001, 3.859], [-2.52, -5.819, 3.846], [-3.777, -3.639, 3.843], [-0.003, -1.455, 3.85], [-2.513, -1.453, 3.854], [1.258, -5.096, 4.361], [-1.26, -5.101, 4.362], [-2.516, -2.913, 4.348], [0.0, -2.909, 4.347], [-2.517, -7.274, 4.37], [-3.777, -0.731, 4.374], [-1.256, -0.719, 4.37], [0.003, -7.273, 4.376], [1.261, -5.101, 5.902], [-2.513, -2.912, 5.883], [-0.001, -2.912, 5.874], [-1.264, -5.101, 5.899], [-1.261, -0.724, 5.924], [-2.512, -7.288, 5.928], [-3.772, -0.727, 5.93], [-0.003, -7.274, 5.94], [-2.516, -4.364, 6.39], [-0.004, -4.36, 6.383], [-3.78, -2.192, 6.392], [-1.252, -2.185, 6.396], [0.0, -0.018, 6.445], [1.278, -6.561, 6.439], [-1.274, -6.552, 6.44], [0.003, -8.713, 6.449], [-2.519, -4.345, 7.911], [-0.01, -4.373, 7.932], [-3.76, -2.197, 7.946], [-1.267, -2.196, 7.944], [0.007, -0.026, 8.037], [1.26, -6.538, 8.052], [-1.254, -6.548, 8.05], [-2.525, -0.026, 8.074], [-0.001, -5.793, 8.4], [-3.781, -3.64, 8.425], [-1.264, -3.633, 8.428], [-2.512, -1.483, 8.424], [-2.508, -5.738, 8.52], [0.001, -1.531, 8.5], [1.284, -8.031, 8.576], [-1.286, -8.028, 8.591], [-2.52, -5.229, 9.986], [-0.002, -1.787, 10.076], [0.002, -6.588, 10.543], [-1.232, -3.7, 10.532], [-3.806, -3.694, 10.537], [-2.52, -8.325, 10.72], [-2.518, -1.12, 10.774], [-2.518, -5.838, 11.845], [-0.002, -1.794, 12.75], [-1.249, -7.804, 13.035], [-2.516, -3.423, 13.04], [1.249, -7.789, 13.053], [0.001, -4.987, 13.36], [-2.519, -1.083, 14.203], [-2.518, -5.851, 15.152], [-1.259, -3.068, 15.442], [-0.005, -7.431, 15.402], [-3.776, -3.078, 15.423], [-0.003, -0.314, 15.679], [-0.003, -5.083, 16.59], [-2.529, -1.131, 17.506], [1.248, -7.106, 17.751], [-0.01, -2.753, 17.838], [-1.268, -7.094, 17.754], [-2.536, -4.301, 18.081], [-0.002, -0.372, 18.928]]}, "structure_relaxed_in_r2scan": {"lattice_angstrom": [[-5.035, 0.0, 0.0], [2.518, -8.722, 0.0], [-2.493, 2.102, 33.116]], "species": ["Y", "Ir", "Ir", "Ir", "Y", "Ir", "Ir", "Y", "Y", "Ir", "Ir", "C", "C", "C", "C", "C", "C", "C", "C", "C", "C", "C", "C", "C", "C", "C", "C", "C", "C", "C", "C", "C", "C", "C", "C", "C", "C", "C", "C", "C", "C", "C", "C", "C", "C", "C", "C", "C", "C", "C", "C", "C", "C", "C", "C", "C", "C", "C", "C", "C", "C", "C", "C", "C", "C", "C", "C", "C", "C", "C", "C", "C", "C", "C", "C", "C", "C", "C", "C", "C", "C", "C", "C", "C", "C", "C", "C", "C", "C", "C", "C", "C", "C", "C", "C", "C", "C", "C", "C", "C", "C", "C", "C", "C", "C", "C", "C", "C", "C", "C", "C", "C", "C", "C", "C", "C", "C", "C", "C", "C", "C", "C", "C", "C", "C", "C", "C", "C", "C", "C", "C", "C", "C", "C", "C", "C", "C", "C", "C", "C", "C", "C", "C", "C", "C", "C", "C", "C", "C", "C", "C", "C", "C", "C", "C", "C", "C", "C", "Y", "Ir", "Ir", "Ir", "Y", "Ir", "Y", "Ir", "Ir", "Ir", "Y", "Ir", "Y", "Ir", "Ir", "Ir", "Y", "Ir", "Y", "Ir", "Ir", "Ir", "Y", "Ir"], "cartesian_positions_angstrom": [[-2.597, -7.27, -13.328], [1.185, -4.459, -13.028], [-2.592, -0.132, -13.041], [-1.356, -4.341, -12.754], [-0.057, -1.75, -12.592], [-0.061, -6.48, -11.954], [-1.307, -8.507, -10.759], [-2.576, -2.562, -10.617], [-2.612, -5.969, -10.553], [1.137, -8.546, -10.621], [-0.062, -4.232, -10.377], [-0.026, -1.282, -10.021], [-1.268, -8.016, -8.527], [1.26, -8.018, -8.51], [-1.204, -3.656, -8.492], [-3.82, -3.652, -8.499], [0.002, -5.757, -8.47], [0.0, -1.446, -8.486], [-2.509, -1.445, -8.43], [-2.513, -5.797, -8.354], [-0.005, -7.26, -8.115], [-2.511, -2.914, -8.079], [-2.518, -7.275, -8.012], [-3.765, -0.726, -7.987], [0.004, -2.898, -7.964], [-1.262, -0.725, -7.964], [-1.256, -5.081, -7.944], [1.261, -5.08, -7.947], [0.004, -7.265, -6.453], [-2.516, -2.911, -6.433], [-3.777, -0.73, -6.426], [-2.513, -7.287, -6.427], [-1.255, -0.725, -6.419], [-0.0, -2.906, -6.414], [-1.252, -5.084, -6.389], [1.25, -5.078, -6.392], [1.262, -6.543, -5.932], [-0.002, -8.718, -5.927], [-3.779, -2.183, -5.92], [-1.252, -6.548, -5.93], [-1.255, -2.179, -5.918], [0.004, -0.006, -5.901], [-2.516, -4.359, -5.915], [-0.002, -4.356, -5.888], [1.259, -6.545, -4.376], [0.002, -8.712, -4.371], [-1.262, -2.182, -4.367], [-5.03, 0.0, -4.36], [-2.512, -4.36, -4.366], [-3.771, -2.179, -4.366], [-1.254, -6.542, -4.375], [0.004, -4.357, -4.355], [-0.001, -1.453, -3.857], [1.263, -7.993, -3.856], [0.004, -5.815, -3.856], [-2.515, -1.448, -3.858], [-1.255, -7.99, -3.855], [-2.516, -5.816, -3.861], [-3.769, -3.634, -3.852], [-1.257, -3.633, -3.852], [0.0, -1.454, -2.313], [1.259, -7.995, -2.313], [0.0, -5.814, -2.313], [-2.518, -1.454, -2.313], [-1.259, -7.995, -2.313], [-2.518, -5.814, -2.313], [-3.777, -3.634, -2.313], [-1.259, -3.634, -2.313], [-3.777, -0.727, -1.799], [-2.518, -7.268, -1.799], [1.259, -5.088, -1.799], [-1.259, -0.727, -1.799], [0.0, -7.268, -1.799], [-1.259, -5.088, -1.799], [-2.518, -2.907, -1.799], [0.0, -2.907, -1.799], [-3.777, -0.727, -0.257], [-2.518, -7.268, -0.257], [1.259, -5.088, -0.257], [-1.259, -0.727, -0.257], [0.0, -7.268, -0.257], [-1.259, -5.088, -0.257], [-2.518, -2.907, -0.257], [0.0, -2.907, -0.257], [-2.518, 0.0, 0.257], [-1.259, -6.541, 0.257], [-2.518, -4.361, 0.257], [0.0, 0.0, 0.257], [1.259, -6.541, 0.257], [0.0, -4.361, 0.257], [-1.259, -2.18, 0.257], [-3.777, -2.18, 0.257], [-2.518, 0.0, 1.799], [-1.259, -6.541, 1.799], [-2.518, -4.361, 1.799], [0.0, 0.0, 1.799], [1.259, -6.541, 1.799], [0.0, -4.361, 1.799], [-1.259, -2.18, 1.799], [-3.777, -2.18, 1.799], [1.259, -7.995, 2.313], [0.0, -5.814, 2.313], [-1.259, -3.634, 2.313], [-1.259, -7.995, 2.313], [-2.518, -5.814, 2.313], [-3.777, -3.634, 2.313], [0.0, -1.454, 2.313], [-2.518, -1.454, 2.313], [1.258, -8.0, 3.861], [-0.002, -5.821, 3.856], [-1.26, -3.634, 3.849], [-1.262, -8.0, 3.864], [-2.514, -5.824, 3.855], [-3.778, -3.636, 3.849], [-0.004, -1.446, 3.856], [-2.516, -1.452, 3.856], [1.261, -5.097, 4.358], [-1.26, -5.092, 4.361], [-2.52, -2.906, 4.359], [-0.001, -2.903, 4.35], [-2.521, -7.276, 4.376], [-3.774, -0.727, 4.376], [-1.263, -0.723, 4.38], [0.0, -7.273, 4.376], [1.261, -5.083, 5.9], [-2.519, -2.892, 5.893], [0.002, -2.905, 5.881], [-1.258, -5.084, 5.901], [-1.261, -0.73, 5.933], [-2.518, -7.272, 5.937], [-3.782, -0.724, 5.93], [-0.006, -7.268, 5.945], [-2.515, -4.347, 6.387], [0.0, -4.352, 6.396], [-3.785, -2.182, 6.41], [-1.25, -2.187, 6.409], [-0.005, -0.009, 6.449], [1.263, -6.539, 6.435], [-1.27, -6.536, 6.438], [-0.002, -8.717, 6.437], [-2.516, -4.328, 7.91], [-0.002, -4.352, 7.942], [-3.767, -2.183, 7.962], [-1.264, -2.18, 7.961], [0.002, -0.015, 8.037], [1.265, -6.526, 8.041], [-1.258, -6.528, 8.04], [-2.519, 0.001, 8.066], [0.002, -5.775, 8.394], [-3.771, -3.622, 8.418], [-1.265, -3.618, 8.42], [-2.516, -1.464, 8.421], [-2.513, -5.726, 8.526], [0.002, -1.512, 8.508], [1.284, -8.008, 8.546], [-1.282, -8.007, 8.554], [-2.518, -5.224, 9.994], [0.002, -1.773, 10.077], [0.001, -6.655, 10.477], [-1.21, -3.705, 10.541], [-3.816, -3.701, 10.538], [-2.515, -8.324, 10.755], [-2.514, -1.163, 10.749], [-2.511, -5.855, 11.831], [0.006, -1.742, 12.708], [-1.237, -7.746, 13.08], [-2.508, -3.406, 13.027], [1.225, -7.761, 13.044], [0.001, -4.99, 13.352], [-2.513, -1.082, 14.233], [-2.525, -5.858, 15.142], [-1.26, -3.079, 15.426], [-0.007, -7.457, 15.434], [-3.778, -3.111, 15.367], [-0.01, -0.338, 15.661], [0.005, -5.085, 16.617], [-2.537, -1.126, 17.501], [1.241, -7.102, 17.777], [-0.008, -2.746, 17.802], [-1.285, -7.108, 17.73], [-2.551, -4.316, 18.052], [0.009, -0.387, 18.886]]}}], "notes_on_the_results": {"notes": ["the search could add or remove atoms at the chemical potentials given, as if from a reservoir, and the interface energy includes what that gained; had the two crystals been their only source, with pure elements left over, the same cells would give 3.87 J/m², or less if those elements reacted in turn"]}, "run_times": ["structure search with the learned potential PET-MAD, 4 runs (93 to 198 atoms): 480 to 1,347 s each on 16 vCPUs (AMD EPYC).", "r²SCAN relaxation in our DFT code, 2 runs (182 to 198 atoms): 766 to 825 s each on 16 vCPUs (Intel Xeon).", "r²SCAN single point in our DFT code (198 atoms): 1,013 s on 16 vCPUs (Intel Xeon).", "r²SCAN single point in our DFT code (182 atoms): 188 s on 16 vCPUs (Intel Xeon)."]}